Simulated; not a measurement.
{"formula": "TiTeS", "space_group": "C2/m", "property": "band gap", "method": {"name": "HSE06, without phonons or spin–orbit coupling, but for the values that name the coupling", "program": "dft", "known_error": "In our tests HSE06 closed several narrow gaps, of up to 0.3 eV, and an optical one of 0.75 eV. A zero can also be false where the real crystal has a lower symmetry."}, "notes": ["The calculation keeps the crystal's symmetry, so it could miss a gap that needs orbitals or charges to order, or atoms to pair."], "caution": "The crystal's structure or ground state is in some doubt; see the notes after the results.", "structure": {"cell": {"a": 13.567, "b": 3.482, "c": 6.225, "beta": 90.84}, "sites": [["Ti", "2a", 0, 0, 0], ["Ti", "2d", 0, 0.5, 0.5], ["Te", "4i", 0.1377, 0, 0.3363], ["S", "4i", 0.404, 0, 0.1685]], "relaxed_in": "r²SCAN+rVV10", "starting_structure": "a calculated one from the Alexandria database"}, "values": {"band_gap_eV": 0.0, "band_gap_with_spin_orbit_eV": 0.0}, "ground_state": {"method": "r²SCAN+rVV10", "program": "dft", "energy_above_hull_meV_per_atom": 52, "band_gap_eV": 0.0, "band_gap_with_spin_orbit_eV": 0.0, "magnetic_order": "none"}, "notes_on_the_results": {"notes": ["The valence and conduction bands overlap, by at least 0.16 eV.", "When HSE06 is made self-consistent with spin–orbit coupling, any gap is still under 0.05 eV.", "The remaining notes are on the crystal's structure and ground state.", "Another structure of this formula, one from the Materials Project in space group P3m1, lies 37 meV per atom below the crystal."]}, "run_times": {"this_property": ["HSE06 single point with band energies (6 atoms, 120 k-points, bands at 10 k-points): 11 s on 16 vCPUs (AMD EPYC).", "HSE06 single point (6 atoms, 120 k-points): 11 s on 16 vCPUs (Intel Xeon).", "HSE06+SOC single point with band energies (6 atoms, 120 k-points, bands at 3 k-points): 87 s on 16 vCPUs (AMD EPYC).", "Together these used 29 vCPU-minutes."]}}